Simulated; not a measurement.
{"formula": "Mn3Ni4Ge4", "space_group": "Immm", "property": "orbital make-up of the electronic states", "method": {"name": "r²SCAN, with Löwdin's projections of the states", "program": "our DFT code", "known_error": "In our tests on 61 crystals, our DFT code and VASP agreed within 0.05 eV on a centre and 1 point on a share nine times in ten, but another choice of orbitals often changes a share by 10 to 60% of itself, and typically moves a centre by 0.1 eV, or by 0.3 for an early metal's d and 0.7 for a metal's p."}, "notes": ["Our DFT code projects the states on free atoms' orbitals, made orthogonal by Löwdin's method, and our own script averages over energy, so counts and shares are approximate.", "A shell's centre is the mean energy of the middle 80% of its filled states, over all its element's atoms, and its marks are the means around their 10% and 90% points. Its count includes its share of the bonds, so a formally empty shell has one too.", "Energies are from the Fermi level, and states are counted down to −12 eV, or −17 for Ge 4s and Ge 4p. A shell may have gaps between its marks, so its centre is a mean and needn't be a level. Weight in a distant band can pull a mark far out, and the centre too.", "Densities of states are of both spins, and are converged to about 5%, except beside narrow peaks and in dips. Those at the Fermi level are averaged over about 0.1 eV, so beside a steep edge they take in its tail.", "The rest of the states lies in shells that aren't named, such as most elements' outer s, or in no orbital, as between the atoms. Most metals' empty p shells aren't projected on, so their neighbours' counts and shares take in part of that weight.", "The remaining notes are on the crystal's structure and ground state.", "r²SCAN can give a metal moments that are too large, or that the real one lacks, and can choose the wrong order."], "values": {"filled_shells": {"Mn 3d": {"electrons_per_atom": 5.6, "centre_eV": -3.25, "lower_mark_eV": -4.8, "upper_mark_eV": -1.4}, "Ni 3d": {"electrons_per_atom": 8.9, "centre_eV": -2.38, "lower_mark_eV": -4.2, "upper_mark_eV": -1.2}, "Ge 4s": {"electrons_per_atom": 1.5, "centre_eV": -9.59, "lower_mark_eV": -11.5, "upper_mark_eV": -4.1}, "Ge 4p": {"electrons_per_atom": 3.3, "centre_eV": -4.09, "lower_mark_eV": -6.8, "upper_mark_eV": -1.1}}, "states_at_the_fermi_level_per_eV_per_atom": 0.44, "mean_states_per_eV_per_atom_in_ranges_from_the_fermi_level": {"−1.5 to 0 eV": 0.67, "−0.3 to 0 eV": 0.41, "0 to 0.3 eV": 0.48, "0 to 1.5 eV": 0.51}, "shares_at_the_fermi_level_percent": {"Ni 3d": 37, "Mn 3d": 29, "Ge 4p": 23, "Ge 4s": 4, "the rest": 7}, "states_at_the_fermi_level_per_eV_per_atom_of_its_element": {"Mn 3d": 0.48, "Ni 3d": 0.46, "Ge 4s": 0.043, "Ge 4p": 0.28}}, "structure": {"cell": {"a": 3.738, "b": 6.606, "c": 12.231}, "sites": [["Mn", "2a", 0, 0, 0], ["Mn", "4j", 0.5, 0, 0.3771], ["Ni", "8l", 0, 0.3009, 0.3215], ["Ge", "4h", 0, 0.1971, 0.5], ["Ge", "4i", 0, 0, 0.2181]], "relaxed_in": "r²SCAN", "starting_structure": "a calculated one from the Alexandria database"}, "ground_state": {"method": "r²SCAN", "program": "our DFT code", "energy_above_hull_meV_per_atom": 65, "magnetic_order": "ferromagnetic"}, "notes_on_the_results": {"notes": ["Within 1.5 eV of the Fermi level the density of states, per eV and atom and averaged over about 0.1 eV, is highest (1.53) at the lower end of that range. Within 1.5 eV of the Fermi level it is lowest (0.35) at +0.35 eV."]}, "run_times": {"this_property": ["Our DFT code, r²SCAN single point with density of states (11 atoms, 10×10×10 k-mesh, 18×18×18 k-mesh for the density of states, spin-polarised): 5.4 min on 16 vCPUs (Intel Xeon)."]}}